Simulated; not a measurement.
{"formula": "C16H14", "space_group": "C2/c", "property": "orbital make-up of the electronic states", "method": {"name": "r²SCAN+rVV10, with Löwdin's projections of the states", "program": "our DFT code", "known_error": "In our tests on 61 crystals, our DFT code and VASP agreed within 0.05 eV on a centre and 1 point on a share nine times in ten, but another choice of orbitals often changes a share by 10 to 60% of itself, and typically moves a centre by 0.1 eV, or by 0.3 for an early metal's d and 0.7 for a metal's p."}, "notes": ["Our DFT code projects the states on free atoms' orbitals, made orthogonal by Löwdin's method, and our own script averages over energy, so counts and shares are approximate.", "A shell's centre is the mean energy of the middle 80% of its filled states, over all its element's atoms, and its marks are the means around their 10% and 90% points. Its count includes its share of the bonds, so a formally empty shell has one too.", "Energies are from the valence-band top, and states are counted down to −12 eV, or −17 for C 2p. A shell may have gaps between its marks, so its centre is a mean and needn't be a level. Weight in a distant band can pull a mark far out, and the centre too.", "The shares of the highest filled and the lowest empty state are means over any states that are degenerate with them. Those within 0.3 eV can differ, since a flatter band nearby can outweigh that state.", "The remaining notes are on the crystal's structure and ground state.", "In a crystal of molecules, the gap in r²SCAN+rVV10 was typically 35 to 45% narrower than by G₀W₀ in our tests."], "caution": "Some of these results are doubtful; see the notes after them.", "values": {"filled_shells": {"C 2p": {"electrons_per_atom": 3.0, "centre_eV": -4.03, "lower_mark_eV": -10.5, "upper_mark_eV": -0.4}, "H 1s": {"electrons_per_atom": 0.7, "centre_eV": -5.81, "lower_mark_eV": -8.9, "upper_mark_eV": -0.7}}, "shares_within_0.3_eV_of_the_valence_band_top_percent": {"C 2p": 85, "H 1s": 10, "the rest": 4}, "shares_within_0.3_eV_of_the_conduction_band_bottom_percent": {"C 2p": 45, "H 1s": 15, "the rest": 41}, "shares_of_the_highest_filled_state_percent": {"C 2p": 86, "H 1s": 11, "the rest": 3}, "shares_of_the_lowest_empty_state_percent": {"C 2p": 41, "H 1s": 19, "the rest": 41}}, "structure": {"cell": {"a": 15.973, "b": 6.044, "c": 10.013, "beta": 100.13}, "sites": [["C", "8f", 0.0528, 0.2342, 0.0961], ["C", "8f", 0.0697, 0.2949, 0.9511], ["C", "8f", 0.1159, 0.0343, 0.1021], ["C", "8f", 0.1282, 0.3876, 0.1606], ["C", "8f", 0.1322, 0.0943, 0.9569], ["C", "8f", 0.145, 0.4487, 0.0156], ["C", "8f", 0.1912, 0.1879, 0.1669], ["C", "8f", 0.2084, 0.2475, 0.0208], ["H", "8f", 0.0095, 0.2294, 0.3741], ["H", "8f", 0.0208, 0.3383, 0.865], ["H", "8f", 0.1043, 0.1318, 0.6368], ["H", "8f", 0.1261, 0.5046, 0.2426], ["H", "8f", 0.1345, 0.0228, 0.3749], ["H", "8f", 0.1575, 0.3853, 0.4812], ["H", "8f", 0.2403, 0.1467, 0.2532]], "relaxed_in": "r²SCAN+rVV10", "starting_structure": "a measured one from the Crystallography Open Database"}, "ground_state": {"method": "r²SCAN+rVV10", "program": "our DFT code", "energy_above_hull_meV_per_atom": 510, "magnetic_order": "none"}, "notes_on_the_results": {"notes": ["The rest of the states lies in shells that aren't named, such as most elements' outer s, or in no orbital, as between the atoms. At the conduction-band bottom it is so large that the named shells are a poor description.", "The remaining notes are on the crystal's structure and ground state.", "Its volume ends 7% smaller than in the measured structure from which it began. The calculation leaves out thermal and zero-point expansion."]}, "run_times": {"this_property": ["Our DFT code, r²SCAN+rVV10 single point with density of states (60 atoms, 75 k-points, 600-point k-mesh for the density of states): 2.2 min on 16 vCPUs (Intel Xeon)."]}}